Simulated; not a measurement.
{"formula": "BaTa2S6", "space_group": "C2/m", "property": "band gap under pressure", "method": {"name": "r²SCAN+rVV10, from cells of slightly less and more volume with the shape and atoms relaxed, at 0 K", "program": "dft", "known_error": "In our tests of r²SCAN on nine mostly stiff crystals without moments, the gap's dE/d ln V was on average 1.0 eV from the measured one and its dE/dP 7 meV per GPa, though a soft crystal's error per GPa can be many times that."}, "notes": ["The slopes leave out spin–orbit coupling, which can change them.", "The remaining notes are on the crystal's structure and ground state.", "The gap in r²SCAN+rVV10 is typically 20 to 30% too narrow, by our tests."], "structure": {"cell": {"a": 11.605, "b": 4.714, "c": 9.308, "beta": 110.54}, "sites": [["Ba", "2a", 0, 0, 0], ["Ta", "4i", 0.1742, 0, 0.6173], ["S", "4i", -0.0038, 0, 0.6685], ["S", "4i", 0.3126, 0, 0.451], ["S", "4i", 0.3105, 0, 0.861]], "relaxed_in": "r²SCAN+rVV10", "starting_structure": "a calculated one from the Alexandria database"}, "values": {"gap_slope_with_pressure_meV_per_GPa": -59.9, "gap_slope_with_log_volume_eV": 2.35, "least_direct_gap_slope_with_log_volume_eV": 2.92, "hydrostatic_bulk_modulus_GPa": 39.3}, "ground_state": {"method": "r²SCAN+rVV10", "program": "dft", "energy_above_hull_meV_per_atom": 123, "band_gap_eV": 1.44, "band_gap_with_spin_orbit_eV": 1.44, "magnetic_order": "none"}, "notes_on_the_results": {"notes": ["With 2% less and more volume (steps of 0.02 in ln V), and the shape and atoms relaxed, the pressure changes by +0.79 and −0.78 GPa, which is a bulk modulus of 39.3 GPa. Each 1% of volume changes a by 0.63%, b by 0.17% and c by 0.45%, and the angles too.", "The r²SCAN+rVV10 gap changes by −50 meV when squeezed and by +44 meV when stretched, so dE/d ln V is 2.35 eV and dE/dP is −59.9 meV per GPa.", "The least direct gap changes by −61 meV when squeezed and by +56 meV when stretched, so its dE/d ln V is 2.92 eV and its dE/dP is −74.2 meV per GPa."]}, "run_times": {"this_property": ["r²SCAN+rVV10 relaxation in a fixed cell, 9 runs (9 atoms, 180 k-points): from 8 s (3 steps) to 17 s (5 steps) on 16 vCPUs (AMD EPYC), summing to 1.9 min.", "r²SCAN+rVV10 single point with band energies, 3 runs (9 atoms): from 12 s (48 k-points, bands at 52 k-points) to 14 s (50 k-points, bands at 51 k-points) on 4 vCPUs (AMD EPYC), summing to 39 s.", "Together these used 32 vCPU-minutes."]}}